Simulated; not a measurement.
{"formula": "KCuCrF6", "space_group": "P2_1/c", "property": "electronic permittivity and Born charges", "method": {"name": "HSE06 perturbation theory, with the ions held, on the structure from r²SCAN+U (U = 1 eV on Cr), in its magnetic order and averaged over that order's domains", "program": "dft", "known_error": "In our tests of HSE06 on 15 magnetic insulators, beside four in which it gave no value or didn't finish, the electronic permittivity was typically 6% from the measured one, and no crystal's mean error was much over 10%, except in two compounds of Eu, whose values were 20 and 51% too high."}, "notes": ["The indices and the reflectance, at normal incidence, hold well below the gap and above the vibrations, and the polarisability is by Clausius and Mossotti's relation. A single permittivity is a mean over directions, and the single index and the reflectance follow from the mean electronic permittivity. The principal indices are listed lowest first, and the birefringence is their spread.", "Tensors have x along a and y in the plane of a and b, and a Born tensor is that of the atom at its site's listed position, with a row for each direction of the field. An element's sites are numbered in the structure's order.", "The structure's stability wasn't tested in HSE06.", "The remaining notes are on the crystal's structure and ground state.", "r²SCAN+U can choose the wrong magnetic order, or give one to a crystal that really has none."], "caution": "Some of these results are doubtful; see the notes after them.", "structure": {"cell": {"a": 7.285, "b": 9.916, "c": 6.717, "beta": 93.4}, "sites": [["K", "4e", 0.2424, 0.1139, 0.4987], ["Cu", "4e", 0.2525, 0.7349, 0.8227], ["Cr", "2a", 0, 0, 0], ["Cr", "2b", 0.5, 0, 0], ["F", "4e", 0.0254, 0.1683, 0.1312], ["F", "4e", 0.0745, 0.5869, 0.7448], ["F", "4e", 0.2456, 0.0188, 0.9127], ["F", "4e", 0.2442, 0.6676, 0.083], ["F", "4e", 0.4432, 0.5583, 0.7572], ["F", "4e", 0.4916, 0.6816, 0.4047]], "relaxed_in": "r²SCAN+U (U = 1 eV on Cr)", "starting_structure": "a measured one from the Crystallography Open Database"}, "values": {"electronic_permittivity": 2.26, "refractive_index": 1.5, "principal_refractive_indices": [1.491, 1.504, 1.517], "birefringence": 0.026, "reflectance_below_the_gap": 0.041, "electronic_polarisability_Å3_per_formula_unit": 8.56, "electronic_permittivity_tensor": [[2.23, 0, 0.02], [0, 2.26, 0], [0.02, 0, 2.3]], "born_charges_e": [{"site": "K", "mean": 1.22, "tensor": [[1.2, -0.03, 0.02], [-0.03, 1.23, 0.06], [0.03, 0.05, 1.24]]}, {"site": "Cu", "mean": 2.23, "tensor": [[2.09, 0.1, 0.04], [0.14, 2.18, 0.11], [0.05, 0.03, 2.41]]}, {"site": "Cr1", "mean": 3.16, "tensor": [[3.25, -0.2, -0.08], [-0.12, 3.18, -0.18], [0.08, 0.13, 3.04]]}, {"site": "Cr2", "mean": 3.11, "tensor": [[3.24, 0.37, 0.13], [0.22, 3.04, -0.13], [-0.12, 0.14, 3.05]]}, {"site": "F1", "mean": -1.11, "tensor": [[-0.96, 0.12, 0.02], [0.14, -1.49, -0.38], [0.05, -0.43, -0.89]]}, {"site": "F2", "mean": -1.13, "tensor": [[-0.91, -0.31, -0.3], [-0.35, -1.16, -0.56], [-0.27, -0.49, -1.31]]}, {"site": "F3", "mean": -1.13, "tensor": [[-2.16, 0, 0], [0.01, -0.6, 0.03], [0, 0, -0.62]]}, {"site": "F4", "mean": -1.03, "tensor": [[-0.59, -0.02, 0.07], [-0.02, -0.82, -0.03], [0.07, -0.08, -1.67]]}, {"site": "F5", "mean": -1.11, "tensor": [[-0.94, 0.23, 0.29], [0.22, -0.95, -0.37], [0.25, -0.31, -1.45]]}, {"site": "F6", "mean": -1.07, "tensor": [[-0.98, 0.27, -0.16], [0.22, -1.5, 0.35], [-0.15, 0.4, -0.74]]}]}, "ground_state": {"method": "r²SCAN+U", "program": "dft", "energy_above_hull_meV_per_atom": 0, "magnetic_order": "antiferromagnetic"}, "notes_on_the_results": {"notes": ["Where the gap without exact exchange is narrow or closed, as it is here, HSE06's electronic permittivity can be far off.", "The remaining notes are on the crystal's structure and ground state.", "In its magnetic order, a distortion shifts atoms by up to 0.02 Å, which is averaged out in the structure that is given.", "The crystal has moments on Cu, which has no U, and in our tests on such compounds the gap in r²SCAN+U was typically a third of HSE06's."]}, "run_times": {"this_property": ["HSE06 single point (72 atoms, 12 k-points, spin-polarised): 8.1 min on 16 vCPUs (Intel Xeon).", "HSE06 DFPT permittivity and Born charges with their ground state (72 atoms, 12 k-points, further k-points of its own for the field's response, spin-polarised): 20 min on 32 vCPUs (AMD EPYC).", "Together these used 13 vCPU-hours."]}}